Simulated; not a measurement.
{"material": "amorphous Sc₀.₆Ca₀.₄O₁.₃ on GaN", "family": "amorphous insulators on GaN and silicon carbide", "design": {"channel": "GaN", "host": "Sc", "guest": "Ca", "share": 0.4, "nitrogen": 0}, "what": "one cell of amorphous Sc₀.₆Ca₀.₄O₁.₃", "formula": "Ca19Sc28O61", "method": "Quenched from the melt with the learned potential PET-MAD, which also gave the vibrations, and relaxed with its cell in r²SCAN (our DFT code). The gap with vibrations is from one snapshot, so its difference from the gap at rest is noisy. A gap is at Γ. It passes over one filled level for every 20 anions, and up to as many empty ones that are spread over fewer than ten atoms. Our DFT code is version 0.2.0, and VASP is version 6.6.1, in our patched build r10. PET-MAD gives forces in two ways, as the gradient of its energy and by a quicker direct prediction, which needn't agree with it. This cell was quenched with the gradient, and the glasses in the method's own check against measurements with the direct forces. The optical permittivity is from r²SCAN in VASP.", "check_against_measurements": {"summary": "Barriers for holes were compared with 18 photoemission values from three groups, mostly of simple oxides on GaN. A change of insulator within one group's values was 0.63 eV off, against 1.03 eV for predicting no change, but among the metal oxides alone it was hardly better than predicting no change. Barriers for electrons failed the same check (1.6 eV off, no better than no change), and oxynitrides, the interface's own dipole and the other properties are unchecked.", "properties": {"barrier for holes": {"bar": "missed, with an error in a change of 0.63 eV, where 0.5 was allowed and predicting no change gives 1.03", "least_change_taken_as_resolved": "0.65 eV"}}, "failed": {"barrier for electrons": "an error in a change of 1.63 eV, against a bar of 0.50 and 1.60 for predicting no change"}}, "known_limit": "Against 12 measured cases on GaN and SiC, ten of this method's conduction edges were within about 0.8 eV, as often high as low. MgO's was about 3 eV too low, and that of an oxide of Al and Ti 1.5 eV too high. So a change in the barrier for electrons between insulators was no better than predicting none.", "caveats": ["By our own rule, a cell is partly crystallised if its cations' strongest Bragg peak is over half a perfect crystal's. Glassy ones have 0.15 to 0.4 of it, and some lie between.", "The hybrid's gaps of these glasses can miss those of real films by about 2 eV either way. Silica's is 9.9 eV against a measured 8.9 (Afanas'ev and Stesmans, 2000), and MgO's barriers on GaN are 2.3 eV for holes and 0.1 for electrons, against a measured 1.2 and 2.8 (Supardan and colleagues, 2019)."], "quench_ps": 14.1, "partly_crystallised": false, "density_g_cm3": 3.354, "optical_permittivity_zz": 3.761, "gap_ev": {"r2scan": 4.133, "hse06": 5.148, "dielectric_dependent_pbe0": 6.025, "dielectric_dependent_pbe0_with_vibrations": 5.63}, "cations": {"Ca": {"anions_around": 5.684, "median_bond_angstrom": 2.349}, "Sc": {"anions_around": 5.464, "median_bond_angstrom": 2.084}}, "largest_force_left_ev_angstrom": 0.032, "structure_from_learned_potential": {"lattice_angstrom": [[11.42, 0.0, 0.0], [0.0, 11.42, 0.0], [0.0, 0.0, 11.42]], "sites_fractional": [["O", 0.1127, 0.8796, 0.7196], ["O", 0.1795, 0.9733, 0.4605], ["Ca", 0.7867, 0.7864, 0.9165], ["O", 0.1573, 0.7213, 0.5102], ["O", 0.5633, 0.6877, 0.3377], ["Sc", 0.5033, 0.3826, 0.5632], ["O", 0.3133, 0.3536, 0.9437], ["Sc", 0.7838, 0.6461, 0.1572], ["O", 0.198, 0.4685, 0.6136], ["Ca", 0.5293, 0.9615, 0.9606], ["O", 0.9293, 0.8171, 0.5165], ["Sc", 0.0855, 0.7673, 0.873], ["O", 0.6645, 0.3581, 0.6485], ["Sc", 0.5671, 0.67, 0.9893], ["O", 0.7325, 0.9896, 0.9886], ["Sc", 0.6284, 0.1665, 0.6408], ["O", 0.0898, 0.4034, 0.1199], ["Sc", 0.0444, 0.9478, 0.5675], ["Sc", 0.9876, 0.3944, 0.2594], ["O", 0.2266, 0.6882, 0.8063], ["O", 0.4077, 0.1162, 0.991], ["O", 0.3912, 0.8868, 0.634], ["Sc", 0.7816, 0.054, 0.8324], ["Ca", 0.3167, 0.5059, 0.7766], ["Sc", 0.7767, 0.9192, 0.4813], ["Ca", 0.9895, 0.5131, 0.9741], ["O", 0.8803, 0.7753, 0.0893], ["O", 0.0814, 0.7549, 0.2777], ["Sc", 0.4588, 0.5591, 0.2834], ["O", 0.6111, 0.4691, 0.1946], ["Sc", 0.2268, 0.8346, 0.3526], ["Sc", 0.9249, 0.2926, 0.8018], ["Sc", 0.4872, 0.825, 0.2035], ["Ca", 0.5495, 0.049, 0.3631], ["Ca", 0.5877, 0.8906, 0.6982], ["O", 0.466, 0.5657, 0.8951], ["O", 0.5901, 0.3267, 0.9772], ["O", 0.447, 0.3625, 0.7282], ["O", 0.6493, 0.7702, 0.1225], ["Ca", 0.1725, 0.2805, 0.6303], ["O", 0.2856, 0.1736, 0.213], ["O", 0.0271, 0.218, 0.2778], ["Sc", 0.2573, 0.7759, 0.6575], ["Ca", 0.4702, 0.7697, 0.4888], ["O", 0.5322, 0.2373, 0.2858], ["O", 0.9117, 0.0384, 0.4711], ["O", 0.9442, 0.3506, 0.6231], ["Ca", 0.3099, 0.7157, 0.9859], ["Ca", 0.8534, 0.1231, 0.303], ["O", 0.8004, 0.1708, 0.6923], ["Ca", 0.6182, 0.4395, 0.8225], ["O", 0.6481, 0.4686, 0.4442], ["O", 0.1238, 0.9082, 0.9818], ["Ca", 0.4522, 0.4438, 0.0501], ["O", 0.8692, 0.4862, 0.1571], ["O", 0.1221, 0.6688, 0.0282], ["O", 0.8584, 0.5767, 0.5437], ["O", 0.6427, 0.0187, 0.545], ["Sc", 0.3965, 0.2284, 0.8519], ["Sc", 0.75, 0.9196, 0.151], ["O", 0.8276, 0.3813, 0.9094], ["Sc", 0.2709, 0.0269, 0.0824], ["O", 0.7166, 0.5818, 0.9882], ["O", 0.5912, 0.0808, 0.7882], ["Sc", 0.9911, 0.6791, 0.4101], ["O", 0.33, 0.4151, 0.2033], ["Sc", 0.7366, 0.4004, 0.0575], ["Ca", 0.8427, 0.7332, 0.6649], ["O", 0.0518, 0.1179, 0.6415], ["Sc", 0.7055, 0.6398, 0.4329], ["Sc", 0.9114, 0.1841, 0.5627], ["O", 0.3153, 0.6634, 0.3354], ["O", 0.7966, 0.9027, 0.7532], ["Sc", 0.2255, 0.2973, 0.0839], ["O", 0.1772, 0.9595, 0.2233], ["Ca", 0.3351, 0.0674, 0.5727], ["Ca", 0.1788, 0.5808, 0.2014], ["O", 0.7313, 0.9632, 0.3253], ["Ca", 0.1209, 0.0597, 0.8314], ["O", 0.4001, 0.4456, 0.4273], ["Ca", 0.0289, 0.5255, 0.6806], ["O", 0.4371, 0.6449, 0.1239], ["O", 0.8079, 0.2832, 0.4238], ["O", 0.9213, 0.9939, 0.1656], ["O", 0.674, 0.7693, 0.5497], ["Sc", 0.7931, 0.4126, 0.545], ["O", 0.1566, 0.1501, 0.0161], ["O", 0.494, 0.2134, 0.5272], ["Sc", 0.1624, 0.1121, 0.3284], ["O", 0.3694, 0.6397, 0.6005], ["O", 0.4074, 0.8978, 0.3498], ["O", 0.3787, 0.8767, 0.0687], ["O", 0.9472, 0.6702, 0.8223], ["Sc", 0.3654, 0.292, 0.3314], ["O", 0.2838, 0.1556, 0.7442], ["O", 0.0646, 0.5165, 0.3581], ["Ca", 0.9686, 0.1575, 0.0697], ["O", 0.5882, 0.7937, 0.8716], ["O", 0.9345, 0.1339, 0.8817], ["Ca", 0.5766, 0.1716, 0.0994], ["O", 0.8297, 0.6816, 0.3237], ["O", 0.5701, 0.984, 0.1686], ["O", 0.7596, 0.258, 0.1715], ["Sc", 0.2621, 0.5652, 0.4867], ["O", 0.2499, 0.2127, 0.4459], ["Sc", 0.6676, 0.3456, 0.3066], ["Sc", 0.0366, 0.8608, 0.1363], ["O", 0.0597, 0.396, 0.8258]]}, "structure_after_r2scan": {"lattice_angstrom": [[11.325, 0.063, -0.109], [0.063, 11.327, 0.021], [-0.109, 0.021, 11.563]], "sites_fractional": [["O", 0.1149, 0.8782, 0.7177], ["O", 0.1788, 0.9745, 0.4558], ["Ca", 0.7876, 0.786, 0.9182], ["O", 0.1589, 0.7233, 0.5098], ["O", 0.5644, 0.6902, 0.3352], ["Sc", 0.5007, 0.3902, 0.5666], ["O", 0.3141, 0.353, 0.9439], ["Sc", 0.7792, 0.642, 0.1598], ["O", 0.1961, 0.4676, 0.614], ["Ca", 0.5326, 0.9625, 0.9621], ["O", 0.9288, 0.8164, 0.5167], ["Sc", 0.0844, 0.7712, 0.8681], ["O", 0.6647, 0.3661, 0.6484], ["Sc", 0.5647, 0.6724, 0.9883], ["O", 0.7361, 0.9883, 0.9888], ["Sc", 0.6236, 0.1701, 0.6422], ["O", 0.0945, 0.4104, 0.1207], ["Sc", 0.0468, 0.9467, 0.5644], ["Sc", 0.9938, 0.3946, 0.2569], ["O", 0.2232, 0.6828, 0.806], ["O", 0.4078, 0.1159, 0.9913], ["O", 0.3905, 0.8834, 0.6304], ["Sc", 0.7799, 0.0553, 0.8335], ["Ca", 0.3122, 0.4987, 0.7817], ["Sc", 0.7744, 0.9212, 0.4828], ["Ca", 0.9859, 0.5178, 0.9764], ["O", 0.8778, 0.7704, 0.0926], ["O", 0.0813, 0.7532, 0.278], ["Sc", 0.46, 0.5579, 0.2839], ["O", 0.6144, 0.4703, 0.1937], ["Sc", 0.2274, 0.8354, 0.3511], ["Sc", 0.9235, 0.2951, 0.8038], ["Sc", 0.4873, 0.8243, 0.2023], ["Ca", 0.5494, 0.0474, 0.3611], ["Ca", 0.5859, 0.8911, 0.6984], ["O", 0.4607, 0.5677, 0.898], ["O", 0.5873, 0.3252, 0.9785], ["O", 0.4504, 0.3617, 0.7312], ["O", 0.6467, 0.7701, 0.1215], ["Ca", 0.1718, 0.2783, 0.6215], ["O", 0.2913, 0.1712, 0.2121], ["O", 0.0295, 0.216, 0.2689], ["Sc", 0.2597, 0.7693, 0.6578], ["Ca", 0.4672, 0.7657, 0.4863], ["O", 0.5353, 0.2394, 0.2907], ["O", 0.9093, 0.0391, 0.4737], ["O", 0.9448, 0.3501, 0.6271], ["Ca", 0.3085, 0.7145, 0.9838], ["Ca", 0.8573, 0.1213, 0.3039], ["O", 0.797, 0.1727, 0.6943], ["Ca", 0.6191, 0.44, 0.8254], ["O", 0.6477, 0.4709, 0.4415], ["O", 0.1188, 0.9114, 0.9766], ["Ca", 0.4518, 0.4459, 0.0508], ["O", 0.8698, 0.4824, 0.158], ["O", 0.1196, 0.6781, 0.0313], ["O", 0.8596, 0.5781, 0.5451], ["O", 0.64, 0.0228, 0.5456], ["Sc", 0.4009, 0.2272, 0.8522], ["Sc", 0.7524, 0.918, 0.1521], ["O", 0.823, 0.38, 0.9104], ["Sc", 0.2726, 0.027, 0.0813], ["O", 0.714, 0.5799, 0.9901], ["O", 0.5866, 0.0844, 0.788], ["Sc", 0.9925, 0.679, 0.4093], ["O", 0.3345, 0.4147, 0.2035], ["Sc", 0.7358, 0.3963, 0.0586], ["Ca", 0.8428, 0.736, 0.6645], ["O", 0.0538, 0.1158, 0.6403], ["Sc", 0.7067, 0.6418, 0.4331], ["Sc", 0.9084, 0.1833, 0.5673], ["O", 0.3172, 0.6645, 0.3385], ["O", 0.7947, 0.9036, 0.7545], ["Sc", 0.2273, 0.2981, 0.0827], ["O", 0.18, 0.9556, 0.2183], ["Ca", 0.3355, 0.067, 0.5727], ["Ca", 0.1822, 0.583, 0.2016], ["O", 0.7323, 0.9614, 0.326], ["Ca", 0.1234, 0.0617, 0.8292], ["O", 0.3974, 0.4471, 0.4264], ["Ca", 0.0288, 0.5259, 0.6851], ["O", 0.4338, 0.6445, 0.126], ["O", 0.8129, 0.2843, 0.4249], ["O", 0.9225, 0.989, 0.1681], ["O", 0.6721, 0.7709, 0.5496], ["Sc", 0.7933, 0.4145, 0.5448], ["O", 0.1567, 0.1511, 0.0159], ["O", 0.4887, 0.2209, 0.528], ["Sc", 0.166, 0.1099, 0.3226], ["O", 0.3713, 0.633, 0.6], ["O", 0.4075, 0.8987, 0.347], ["O", 0.3812, 0.8753, 0.0629], ["O", 0.944, 0.6726, 0.824], ["Sc", 0.3673, 0.2919, 0.3342], ["O", 0.2864, 0.1567, 0.7422], ["O", 0.0721, 0.5158, 0.3598], ["Ca", 0.9677, 0.1485, 0.0673], ["O", 0.5885, 0.7947, 0.8705], ["O", 0.936, 0.1339, 0.8796], ["Ca", 0.5697, 0.1743, 0.1063], ["O", 0.8303, 0.6774, 0.3237], ["O", 0.5702, 0.9852, 0.1682], ["O", 0.7587, 0.2547, 0.1734], ["Sc", 0.2583, 0.5622, 0.4849], ["O", 0.2482, 0.2126, 0.442], ["Sc", 0.6723, 0.3459, 0.3071], ["Sc", 0.0392, 0.8523, 0.1314], ["O", 0.057, 0.4013, 0.8319]]}, "run_times": ["r²SCAN and HSE06 on the channel's crystal in our DFT code (4 atoms): 11 s on 16 vCPUs (Intel Xeon).", "melt and quench of the insulator on the channel with PET-MAD, 10 runs (292 atoms): 1,396 to 2,724 s each on 16 vCPUs (AMD EPYC).", "r²SCAN relaxation of the stack in our DFT code, 10 runs (382 atoms): 433 to 1,124 s each on 16 vCPUs (Intel Xeon).", "melt, quench and vibrations of the glass with PET-MAD, on its energy's gradient, 6 runs (108 atoms): 2,335 to 2,747 s each on 4 vCPUs (Intel Xeon).", "r²SCAN relaxation of the glass in our DFT code, 6 runs (108 atoms): 137 to 503 s each on 16 vCPUs (AMD EPYC, Intel Xeon).", "levels of the glass in our DFT code, once with HSE06 and twice with dielectric-dependent PBE0, 6 runs (108 atoms): 348 to 653 s each on 16 vCPUs (AMD EPYC, Intel Xeon)."]}